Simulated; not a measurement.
{"formula": "CeLuO3", "space_group": "Pnma", "property": "refractive index and optical absorption", "method": {"name": "r²SCAN+U by independent particles, moved to HSE06's gap, without excitons, local fields, phonons or spin–orbit coupling", "program": "dft", "known_error": "We have no test on magnets, and in our tests on 54 other crystals with direct gaps over 1.2 eV, it missed the refractive index measured below the gap by 3% on average."}, "notes": ["Spin–orbit coupling, which is left out, splits a partly filled f shell, and may change the gap and this spectrum markedly.", "r²SCAN puts lutetium's filled 4f level too high, so it may form the valence top here or mix into it, where a real crystal's doesn't.", "The onsets share the error of HSE06's gap. We have no test on such magnets, and in our tests on 44 magnetic insulators of 3d metals HSE06 missed the measured gap by 0.7 eV on average.", "The remaining notes are on the crystal's structure and ground state.", "In our tests on UO₂, CeO₂ and CeF₃, the gap in r²SCAN+U was about 1 to 3 eV too narrow (against the measured gaps in Chen and Kaltsoyannis, J. Phys. Chem. C 126, 11426, 2022; Lukens et al., Chemical Science, 2023; and Itoh et al., Journal of Luminescence, 2009).", "r²SCAN+U can choose the wrong magnetic order, or give one to a crystal that really has none."], "caution": "Some of these results are doubtful; see the notes after them.", "values": {"refractive_index_at_long_wavelengths": 1.96, "electronic_permittivity": 3.83, "refractive_index_at_589_nm": 1.99, "refractive_index_at_589_nm_by_polarisation": {"along a": 1.99, "along b": 1.96, "along c": 2.0}, "birefringence_at_long_wavelengths": 0.04, "birefringence_at_589_nm": 0.042, "abbe_number": 51, "onset_of_direct_absorption_at_1_per_μm_eV": 4.13, "onset_above_band_gap_eV": 0.06, "onset_of_direct_absorption_at_10_per_μm_eV": 6.65, "direct_absorption_at_589_nm_per_μm": 0, "efficiency_of_an_ideal_solar_cell_0.5_μm_thick_by_direct_absorption_percent": 0.0}, "structure": {"cell": {"a": 5.998, "b": 8.332, "c": 5.778}, "sites": [["Ce", "4c", 0.0478, 0.25, 0.4866], ["Lu", "4a", 0, 0, 0], ["O", "4c", 0.4456, 0.25, 0.6244], ["O", "8d", 0.1929, 0.5649, 0.6901]], "relaxed_in": "r²SCAN+U (U = 1 eV on Ce)", "starting_structure": "a calculated one from the Materials Project"}, "ground_state": {"method": "r²SCAN+U", "program": "dft", "energy_above_hull_meV_per_atom": 11, "magnetic_order": "ferromagnetic", "kind_of_order_is_decided_in_this_method": false}, "notes_on_the_results": {"notes": ["Every transition is moved up by 2.28 eV, which makes the least direct gap 4.07 eV, as in HSE06. That is also its band gap.", "The transition across r²SCAN+U's least direct gap, at Γ, is forbidden or nearly so: its Kane energy 2|p|²/m is under 0.01 eV. The first transition at that point whose mean Kane energy is 1 eV or more lies 2.99 eV higher.", "The polarisations' onsets lie close together: their spread, from where one reaches 1 per μm to where all do, is 0.02 eV.", "Up to 11 eV, the mean ε₂, smoothed by 0.1 eV, has peaks of 0.17 at 4.3 eV, 0.37 at 5.9 eV and 6.6 at 10.2 eV.", "The shift exceeds the gap that it corrects, so the strength of the absorption near the edge is uncertain. Where that absorption is strong, the index is uncertain too, even at long wavelengths. In a magnet one shift for all transitions is crude, and those within an ion's own shell, which colour many such crystals, are missing. r²SCAN+U misplaces the f levels of Ce, so the transitions from or to them are unreliable.", "The remaining notes are on the crystal's structure and ground state.", "The magnetic order is undecided, since the lowest states are too close to rank with confidence.", "The gap depends on the order: in r²SCAN+U and on the same k-points, another state, with opposed spins and no net moment, has a gap that is 0.12 eV wider."]}, "run_times": {"this_property": ["HSE06 single point with band energies (20 atoms, 24 k-points, bands at 4 k-points, spin-polarised): 17 min on 16 vCPUs (Intel Xeon).", "r²SCAN+U single point with independent-particle optics, 2 runs (20 atoms, 160 k-points, spin-polarised): 3.6 min (1 k-point for the optics, 97 empty bands) and 26 min (130 empty bands, k·p interpolation between the k-points) on 16 vCPUs (Intel Xeon).", "Together these used 13 vCPU-hours."]}}